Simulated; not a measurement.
{"formula": "Ti4SnC2As", "space_group": "P-6m2", "property": "plasma frequency and Fermi velocity", "method": {"name": "r²SCAN", "program": "The DFT code and BoltzTraP2 26.3.1", "known_error": "In our tests on 28 metals, its plasma frequencies missed the measured ones by 13% in the median and were mostly too high, most of all in the magnets Fe and FeSn, at 1.7 and 2.6 times the measured."}, "notes": ["BoltzTraP2 interpolated the bands from 192 irreducible k-points. The sums over the Fermi surface are at 300 K, without spin–orbit coupling. The plasma frequency is Drude's, unscreened. All electrons are taken to have one mean free path λ, which isn't calculated. Correlations that make electrons heavier are left out."], "values": {"plasma_frequency_eV": 3.09, "rms_fermi_velocity_1e5_m_per_s": 4.19, "resistivity_times_mean_free_path_1e-16_ohm_m2": 22.3, "lowest_plasma_frequency_eV": 1.5, "highest_plasma_frequency_eV": 3.63, "resistivity_times_mean_free_path_along_best_axis_1e-16_ohm_m2": 16.2, "resistivity_times_mean_free_path_along_worst_axis_1e-16_ohm_m2": 90.7}, "structure": {"cell": {"a": 3.189, "c": 12.791}, "sites": [["Ti", "2g", 0, 0, 0.3566], ["Ti", "2h", "1/3", "2/3", 0.1812], ["Sn", "1a", 0, 0, 0], ["C", "2i", "2/3", "1/3", 0.2668], ["As", "1d", "1/3", "2/3", 0.5]], "relaxed_in": "r²SCAN", "starting_structure": "a calculated one from the Open Quantum Materials Database"}, "ground_state": {"method": "r²SCAN", "program": "dft", "energy_above_hull_meV_per_atom": 20, "magnetic_order": "none"}, "notes_on_the_results": {"notes": ["The plasma frequency is 3.63 eV in the ab plane and 1.50 along c, with a root mean square of 3.09. On their own k-mesh, these sums have 0.29 states per eV and atom at the Fermi level.", "The resistivity times λ is 16.2 × 10⁻¹⁶ Ω m² in the ab plane and 90.7 along c, with a harmonic mean of 22.3."]}, "run_times": {"this_property": ["r²SCAN single point with band energies, 2 runs (8 atoms, 432 k-points): 18 s (bands at 81 k-points) and 23 s (bands at 192 k-points) on 4 vCPUs (AMD EPYC).", "r²SCAN single point with band energies (8 atoms, 432 k-points, bands at 320 k-points): 14 s on 16 vCPUs (AMD EPYC).", "BoltzTraP2, band interpolation and Boltzmann transport, 2 runs (8 atoms, 7 bands): 5 s (81 irreducible k-points) and 5 s (192 irreducible k-points) on 4 vCPUs (AMD EPYC).", "Together these used 7.1 vCPU-minutes."]}}